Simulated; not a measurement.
{"formula": "Li4SrSb2", "space_group": "R-3m", "property": "refractive index and optical absorption", "method": {"name": "r²SCAN by independent particles, moved to HSE06's gap, without excitons, local fields, phonons or spin–orbit coupling", "program": "dft", "known_error": "In our tests on 54 crystals with direct gaps over 1.2 eV, it missed the refractive index measured below the gap by 3% on average, while Abbe numbers were about a quarter too high, and absorption near the edge was often only half the measured."}, "notes": ["If p, d or f levels of Sb form a band edge, spin–orbit coupling mixes them, which can brighten a weak or forbidden transition, though not one that parity forbids.", "The onsets share the error of HSE06's gap. In our tests on 150 semiconductors to which it gave 1 to 4 eV, HSE06 missed the measured gap by 0.3 eV on average, and was up to about 1 eV too narrow in ionic ones.", "The remaining notes are on the crystal's structure and ground state.", "With spin–orbit coupling a gap in r²SCAN is usually too narrow, so it needn't be nearer the real one than the gap without."], "caution": "Some of these results are doubtful; see the notes after them.", "values": {"refractive_index_at_long_wavelengths": 2.84, "electronic_permittivity": 8.07, "refractive_index_at_589_nm": 3.52, "refractive_index_at_589_nm_by_polarisation": {"across c": 3.42, "along c": 3.7}, "birefringence_at_long_wavelengths": 0.073, "birefringence_at_589_nm": 0.282, "abbe_number": null, "onset_of_direct_absorption_at_1_per_μm_eV": 2.32, "onset_above_band_gap_eV": 1.14, "onset_of_direct_absorption_at_10_per_μm_eV": 2.48, "direct_absorption_at_589_nm_per_μm": 0.055, "efficiency_of_an_ideal_solar_cell_0.5_μm_thick_by_direct_absorption_percent": 7.1}, "structure": {"cell": {"a": 4.714, "c": 25.383}, "sites": [["Li", "6c", 0, 0, 0.1364], ["Li", "6c", 0, 0, 0.4284], ["Sr", "3a", 0, 0, 0], ["Sb", "6c", 0, 0, 0.2479]], "relaxed_in": "r²SCAN", "starting_structure": "a calculated one, made by putting other elements into a structure from the Materials Project or the Crystallography Open Database and relaxing it with the learned potential PET-OMat"}, "ground_state": {"method": "r²SCAN", "program": "dft", "energy_above_hull_meV_per_atom": 0, "magnetic_order": "none"}, "notes_on_the_results": {"notes": ["Every transition is moved up by 0.12 eV, which makes the least direct gap 2.07 eV, as in HSE06. The band gap in HSE06 is 1.18 eV, and without phonons nothing is absorbed between the two.", "The transition across r²SCAN's least direct gap, at Γ, is weak: its Kane energy 2|p|²/m is 0.42 eV, as a mean over polarisations (0.62 across c and 0.00 along c). That is summed over the 2 transitions within about 0.03 eV of the lowest. The first transition at that point whose mean Kane energy is 1 eV or more lies 0.26 eV higher.", "The polarisations' onsets lie close together: their spread, from where one reaches 1 per μm to where all do, is 0.07 eV.", "Up to 9 eV, the mean ε₂, smoothed by 0.1 eV, has peaks of 13 at 2.8 eV, 14 at 4.1 eV and 9.4 at 5.3 eV.", "Light of 589 nm lies above the direct gap, so the index there is the real part of a complex one, which we haven't tested and which can change fast with the wavelength. The mean index rises by 1.3532 from 656 to 486 nm, for an Abbe number of 1.9, which doesn't count, since the crystal absorbs at or near those wavelengths.", "Sunlight (AM1.5G) offers 40.9 mA/cm² above the band gap of 1.18 eV, of which a film 500 nm thick on a mirror, with no reflection at its front, absorbs 9.1 by direct transitions. With only the radiative loss of a perfect absorber with that gap, a film's efficiency would be 7.1%. With so indirect a gap a real film also absorbs with a phonon's help, as silicon does, and could be far more efficient.", "Spin–orbit coupling, which is left out, narrows the least direct gap by 0.22 eV, and may move the onsets by as much. The absorption at 589 nm could then be much stronger.", "The remaining notes are on the crystal's structure and ground state.", "Without spin–orbit coupling, a narrow gap in r²SCAN of a compound of Sb, Te, Hg or Tl can be too wide as well as too narrow."]}, "run_times": {"this_property": ["HSE06 single point with band energies (7 atoms, 108 k-points, bands at 2 k-points): 15 s on 16 vCPUs (Intel Xeon).", "r²SCAN single point with independent-particle optics (7 atoms, 108 k-points, 62 bands, k·p interpolation between the k-points): 56 s on 4 vCPUs (Intel Xeon).", "r²SCAN single point with independent-particle optics (7 atoms, 108 k-points, 1 k-point for the optics, 18 empty bands): 12 s on 4 vCPUs (Intel Xeon).", "Together these used 8.5 vCPU-minutes."]}}